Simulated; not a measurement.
{"formula": "ZrNb2Mn9", "space_group": "R-3m", "property": "altermagnetism and spin splitting", "method": {"name": "r²SCAN", "program": "dft", "known_error": "Its classing of a given order agreed with a second analysis for all 137 antiferromagnets in our tests, so it is as sure as the calculated order and structure."}, "notes": ["The remaining notes are on the crystal's structure and ground state.", "r²SCAN can give a metal moments that are too large, or that the real one lacks, and can choose the wrong order.", "r²SCAN's large moments on Mn made several metals' volumes over 5% too large in our tests."], "caution": "The crystal's structure or ground state is in some doubt; see the notes after the results.", "values": {"is_altermagnet": false, "largest_spin_moment_within_a_sphere_μB": 3.28}, "structure": {"cell": {"a": 5.054, "c": 24.321}, "sites": [["Zr", "3a", 0, 0, 0], ["Nb", "6c", 0, 0, 0.1419], ["Mn", "3b", 0, 0, 0.5], ["Mn", "6c", 0, 0, 0.3368], ["Mn", "18h", 0.1619, 0.8381, 0.2472]], "relaxed_in": "r²SCAN", "starting_structure": "a calculated one from the Alexandria database"}, "ground_state": {"method": "r²SCAN", "program": "dft", "energy_above_hull_meV_per_atom": 60, "magnetic_order": "antiferromagnetic"}, "notes_on_the_results": {"notes": ["In the calculated order, spins are opposed in 2/3 of the Mn3–Mn3 pairs at 2.45 Å and in all of the Mn1–Mn3 pairs at 2.47 Å. An element's sites are numbered as they come in the structure. The real crystal's pattern can be another.", "It isn't an altermagnet, since a translation takes one spin's atoms to the other's, which makes the two spins' bands the same at every k-point. None of the orders that were searched is one.", "The remaining notes are on the crystal's structure and ground state.", "In its magnetic order, a distortion strains the crystal by up to 1.1% and shifts atoms by up to 0.09 Å, which is averaged out in the structure that is given."]}}